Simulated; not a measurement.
{"formula": "Ag3NbCl2F6", "space_group": "C2/m", "property": "refractive index and optical absorption", "method": {"name": "r²SCAN by independent particles, moved to HSE06's gap, without excitons, local fields, phonons or spin–orbit coupling", "program": "dft", "known_error": "In our tests on 54 crystals with direct gaps over 1.2 eV, it missed the refractive index measured below the gap by 3% on average, while Abbe numbers were about a quarter too high, and absorption near the edge was often only half the measured."}, "notes": ["The onsets share the error of HSE06's gap. In our tests on nine compounds of Cu with an early transition metal, HSE06 was usually too wide, by 0.3 eV on average, and in two such oxides of Ag it was within 0.25.", "The remaining notes are on the crystal's structure and ground state.", "r²SCAN puts Cu's and Ag's filled d levels too high, so such a compound's gap is typically 1 to 2 eV too narrow, and can close."], "caution": "Some of these results are doubtful; see the notes after them.", "values": {"refractive_index_at_long_wavelengths": 1.76, "electronic_permittivity": 3.08, "refractive_index_at_589_nm": 1.79, "refractive_index_at_589_nm_by_polarisation": {"at 28° from c": 1.73, "along b": 1.81, "at 30° from a": 1.84}, "birefringence_at_long_wavelengths": 0.098, "birefringence_at_589_nm": 0.111, "abbe_number": 25, "onset_of_direct_absorption_at_1_per_μm_eV": 3.63, "onset_above_band_gap_eV": 0.13, "onset_of_direct_absorption_at_10_per_μm_eV": 3.77, "direct_absorption_at_589_nm_per_μm": 0, "efficiency_of_an_ideal_solar_cell_0.5_μm_thick_by_direct_absorption_percent": 0.8}, "structure": {"cell": {"a": 13.576, "b": 7.018, "c": 4.622, "beta": 92.31}, "sites": [["Ag", "2a", 0, 0, 0], ["Ag", "4f", 0.25, 0.25, 0.5], ["Nb", "2d", 0, 0.5, 0.5], ["Cl", "4i", 0.1794, 0, 0.1818], ["F", "4i", 0.3871, 0, 0.7312], ["F", "8j", 0.0609, 0.3052, 0.7331]], "relaxed_in": "r²SCAN", "starting_structure": "a calculated one from the Alexandria database"}, "ground_state": {"method": "r²SCAN", "program": "dft", "energy_above_hull_meV_per_atom": 19, "magnetic_order": "none"}, "notes_on_the_results": {"notes": ["Every transition is moved up by 1.06 eV, which makes the least direct gap 3.56 eV, as in HSE06. The band gap in HSE06 is 3.50 eV, and without phonons nothing is absorbed between the two.", "The transition across r²SCAN's least direct gap, at Γ, is forbidden or nearly so: its Kane energy 2|p|²/m is under 0.01 eV. The first transition at that point whose mean Kane energy is 1 eV or more lies 2.53 eV higher.", "The polarisations' onsets lie close together: their spread, from where one reaches 1 per μm to where all do, is 0.06 eV.", "Up to 11 eV, the mean ε₂, smoothed by 0.1 eV, has peaks of 1.2 at 3.9 eV, 0.65 at 4.9 eV and 5.5 at 8.2 eV.", "Spin–orbit coupling, which is left out, narrows the band gap by 0.08 eV, and may move the onsets by as much."]}, "run_times": {"this_property": ["HSE06 single point with band energies (12 atoms, 48 k-points, bands at 4 k-points): 30 s on 16 vCPUs (Intel Xeon).", "r²SCAN single point with independent-particle optics (12 atoms, 72 k-points, 36-point k-mesh for the optics, 112 bands, k·p interpolation between the k-points): 1.9 min on 4 vCPUs (Intel Xeon).", "r²SCAN single point with independent-particle optics (12 atoms, 72 k-points, 1 k-point for the optics, 27 empty bands): 29 s on 4 vCPUs (Intel Xeon).", "Together these used 18 vCPU-minutes."]}}